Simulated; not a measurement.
{"compound": "Cr(C14H24N)2", "formula": "C28H48CrN2", "g_per_mol": 464.7, "ligands_with_charges_guessed_from_their_bond_lengths": {"C14H24N": "Cc1c(C(C)(C)C)[n-]c(C(C)(C)C)c1C, bound by 4 C and 1 N"}, "crystal": "The start is a measured structure (at 130 K, Kreye et al., 2014, doi:10.1039/c4dt00533c; COD 7030455). As it's used here, it's in P2_1/c and is made of molecules, with 4 C28H48CrN2 in a primitive cell.", "method": "Plane-wave PAW DFT in VASP 6.6.1, at 520 eV, without spin–orbit coupling. rev-vdW-DF2 relaxed the crystal, with its cell and in its starting symmetry unless a mode at Γ proved clearly unstable, and the free molecule. r²SCAN-D4, r²SCAN+rVV10 and, in all but the dearest crystals, PBE0-D4 are single points on those structures. The compound is taken to stay this crystal and to evaporate whole: melting, other crystal forms, the loss of a ligand and decomposition weren't calculated, so a value doesn't show that it can be sublimed. Each molecule is in a cube that keeps it over 9 Å from its images, with a dipole correction. The crystal's k-mesh is 2×2×1 for its energies, in a primitive cell of 8.9×10.4×31.9 Å, and repeats over at least 10.5 Å for its relaxation. This crystal has no PBE0-D4, as it would probably have taken over 10 hours on the one machine of 32 CPUs that a run has. No larger or smaller molecule was tried in the vapour. Its vibrations weren't calculated, so it has no vapour pressure, and the crystal's stability is untested.", "known_errors": ["In a check against measurements, rev-vdW-DF2 met our marks for enthalpies and temperatures, but missed our mark for changes between like compounds. They're mostly halides, carbonyls, cyclopentadienyls and β-diketonates, with no amide or alkoxide. Some vibrations, single points and gases' shapes were redone after its first scores.", "On 69 measured crystals the enthalpy's mean error was 13% in rev-vdW-DF2, 13% in r²SCAN-D4, 19% in r²SCAN+rVV10 and 11% in PBE0-D4, with biases of +8%, +3%, +17% and +3%. Part of that is the measurements', as two of one compound differ by 13% on average, in the 39 that have several. In rev-vdW-DF2 the change between 92 like pairs was off by 14 kJ/mol (81% of its mean size), with the right sign in 40 of the 53 changes of 10 kJ/mol or more.", "On 29, the kelvins at which a measured pressure is reached were off by 8%, 12%, 8% and 12%, in that order of methods, and the pressures by a mean 1.0, 1.6, 1.0 and 1.7 powers of ten. For the 16 metal-organics, hypothetical packings included, log10 of the calculated pressure over the measured one averaged +1.2, +1.9, +0.1 and +2.4, and 9 M(acac)3's entropies of sublimation were 12 to 20% too high, which r²SCAN+rVV10's high enthalpies offset.", "Hypothetical packings were off by 24% in 25 enthalpies and 15% in 6 temperatures, in rev-vdW-DF2. The worst temperature, ZrBr4's, was off by -44%.", "A second DFT program, our DFT code, repeated 44 early crystals' static energies on the same structures. It differed by a mean 1.5% in r²SCAN+rVV10, but was always lower in rev-vdW-DF2: by 4 to 7% for compounds with carbon, and by up to 18% for halides.", "In small crystals, 680 eV (six tested) or finer grids (five) moved the static energies by 0.6% at most. Another 3 Å on the least vacuum and the mesh's least repeat (eleven) moved them by up to 0.3%, or 2% in SbI3. A larger cell for the vibrations moved six crystals' entropies by up to 1.6%, and their lowest optical modes by up to 7%, but in 39 whose first cell had forces of over 0.04 eV/Å it moved the entropy by up to 6%, and in 17 of those a low mode by 10 to 58%. ", "For a random 30 early molecules of over 35 atoms, a longer search of the gas's shapes, from another seed, gained at most 0.6 kJ/mol (0.3% of the static energy). "], "spin": {"net_unpaired_electrons": "2", "about": "The lowest that was found in r²SCAN, for the molecule in its starting shape. It's held in both phases, with the crystal's molecules parallel.", "others_in_kJ_per_mol_above_it": {"4": 104, "0": 145}}, "sublimation": [{"change": "Cr(C14H24N)2, crystal → Cr(C14H24N)2, gas", "static_energy_kJ_per_mol": {"rev-vdW-DF2": 132.5, "r²SCAN-D4": 111.8, "r²SCAN+rVV10": 135.7, "range": "23.9 kJ/mol, 19% of their mean size"}, "enthalpy_at_298_K_kJ_per_mol_guessed_as_2RT_less": {"rev-vdW-DF2": 127.6, "r²SCAN-D4": 106.8, "r²SCAN+rVV10": 130.8, "range": "24.0 kJ/mol, 20% of their mean size"}}], "parts_of_the_first_static_energy_kJ_per_mol": {"parting_the_rigid_molecules_in_rev-vdW-DF2": 139.5, "their_relaxing_in_the_gas_in_rev-vdW-DF2": -7.0, "the_D4_term_of_r²SCAN-D4": 87.2}, "in_rev-vdW-DF2": {"mean_bonds_Å": {"measured": {"Cr–N": 2.093, "Cr–C": 2.2}, "relaxed_crystal": {"Cr–N": 2.07, "Cr–C": 2.182}, "gas": {"Cr–N": 2.058, "Cr–C": 2.185}}, "crystal": {"density_g_per_cm3": 1.159, "short_contacts_between_molecules_Å": {"H···H": 2.14, "C···H": 2.83, "C···C": 3.53}, "space_group": "P2_1/c", "hall_symbol": "-P 2ybc", "cell_Å_and_degrees": [8.917, 31.863, 10.378, 90.0, 115.411, 90.0], "fractional_sites": "Cr 0.6886 0.8694 0.3090; N 0.4334 0.8738 0.2010; N 0.8859 0.8985 0.2894; C 0.2973 0.9689 0.2672; C 0.3434 0.9491 0.0551; C 0.5728 0.9847 0.2626; C 0.4933 0.7589 0.2982; C 0.2340 0.7956 0.2714; C 0.3190 0.7968 0.0704; C 0.7583 0.9303 0.0122; C 0.6029 0.8630 0.9220; C 0.9089 0.8680 0.9843; C 0.2470 0.8916 0.5637; C 0.0359 0.9460 0.5403; C 0.0638 0.8819 0.6890; C 0.6257 0.9265 0.5605; C 0.6140 0.8270 0.5703; C 0.7959 0.7868 0.1593; C 0.9802 0.7972 0.4963; C 0.4288 0.9530 0.2187; C 0.3837 0.7976 0.2337; C 0.7695 0.8822 0.0253; C 0.0708 0.8986 0.5529; C 0.4862 0.9099 0.2857; C 0.4711 0.8391 0.2925; C 0.8169 0.8691 0.1788; C 0.9530 0.8763 0.4178; C 0.5603 0.8981 0.4333; C 0.5523 0.8533 0.4379; C 0.8397 0.8276 0.2385; C 0.9260 0.8323 0.3899; H 0.1949 0.9462 0.2392; H 0.2440 0.9989 0.2140; H 0.3511 0.9742 0.3833; H 0.4266 0.9357 0.0126; H 0.3033 0.9804 0.0075; H 0.2338 0.9286 0.0209; H 0.6229 0.9928 0.3766; H 0.5290 0.0141 0.2016; H 0.6758 0.9720 0.2426; H 0.4245 0.7302 0.2468; H 0.5272 0.7561 0.4128; H 0.6082 0.7599 0.2833; H 0.1522 0.8229 0.2280; H 0.2755 0.7953 0.3879; H 0.1611 0.7668 0.2277; H 0.4208 0.8000 0.0378; H 0.2325 0.8229 0.0207; H 0.2545 0.7669 0.0281; H 0.6641 0.9429 0.0435; H 0.7241 0.9392 0.9004; H 0.8776 0.9451 0.0805; H 0.6101 0.8285 0.9166; H 0.5676 0.8751 0.8135; H 0.5038 0.8707 0.9547; H 0.8861 0.8803 0.8783; H 0.9171 0.8335 0.9801; H 0.0307 0.8799 0.0611; H 0.2817 0.8581 0.5788; H 0.3382 0.9091 0.6558; H 0.2550 0.9025 0.4661; H 0.1235 0.9619 0.6380; H 0.0491 0.9593 0.4479; H 0.9090 0.9528 0.5263; H 0.1383 0.9022 0.7801; H 0.1145 0.8499 0.7164; H 0.9354 0.8816 0.6779; H 0.6950 0.9533 0.5472; H 0.7083 0.9099 0.6580; H 0.5226 0.9394 0.5803; H 0.6957 0.8449 0.6651; H 0.6839 0.7995 0.5623; H 0.5100 0.8152 0.5911; H 0.8579 0.7840 0.0878; H 0.6620 0.7835 0.0929; H 0.8363 0.7598 0.2327; H 0.9315 0.7668 0.4454; H 0.1169 0.7948 0.5484; H 0.9397 0.8017 0.5817"}, "gas": {"Cr(C14H24N)2": {"search": "The learned potential OrbMol-v2 relaxed 40 shaken starts, with any groups turned, and no other isomer tried. DFT relaxed the shape that it has in the crystal's start, and the potential's lowest. They ended within 0.3 kJ/mol.", "ligand_atoms_at_bonding_distance": "Cr has 8 C and 2 N", "dipole_D_in_r²SCAN": 3.06, "structure_Å": "Cr 0.013 0.070 0.146; N -1.626 -1.161 -0.037; N 1.520 0.585 -1.158; C -3.895 0.317 -2.219; C -2.251 -1.481 -2.725; C -1.610 0.908 -3.108; C -0.827 -1.577 3.663; C -3.039 -2.205 2.657; C -0.930 -3.223 1.779; C 1.729 -1.347 -3.143; C 1.207 -3.095 -1.429; C 3.549 -2.192 -1.671; C 3.229 3.235 -0.522; C 0.950 3.334 -1.549; C 1.232 3.776 0.900; C -2.399 2.530 -0.082; C -1.699 1.394 2.741; C 2.531 -1.811 1.572; C 2.167 1.142 2.519; C -2.394 -0.048 -2.190; C -1.547 -1.940 2.355; C 2.046 -1.837 -1.722; C 1.730 2.937 -0.287; C -1.920 0.016 -0.741; C -1.507 -0.826 1.319; C 1.791 -0.719 -0.717; C 1.620 1.438 -0.050; C -1.984 1.113 0.180; C -1.712 0.584 1.479; C 2.061 -0.693 0.692; C 1.942 0.666 1.115; H -4.471 -0.359 -1.567; H -4.287 0.221 -3.245; H -4.073 1.350 -1.886; H -1.204 -1.812 -2.727; H -2.627 -1.521 -3.760; H -2.822 -2.193 -2.112; H -1.810 1.965 -2.877; H -1.906 0.743 -4.158; H -0.526 0.748 -3.012; H -0.758 -2.469 4.306; H -1.363 -0.804 4.232; H 0.195 -1.215 3.469; H -3.570 -2.496 1.738; H -3.528 -1.306 3.068; H -3.144 -3.019 3.393; H 0.140 -3.087 1.570; H -1.422 -3.508 0.839; H -1.040 -4.045 2.505; H 0.673 -1.069 -3.251; H 1.950 -2.153 -3.862; H 2.332 -0.465 -3.403; H 1.511 -3.590 -0.494; H 1.338 -3.828 -2.242; H 0.140 -2.846 -1.339; H 3.782 -2.956 -2.430; H 3.844 -2.592 -0.689; H 4.165 -1.302 -1.879; H 3.832 2.958 0.358; H 3.382 4.309 -0.719; H 3.601 2.665 -1.387; H 1.106 4.405 -1.759; H 1.282 2.747 -2.416; H -0.126 3.161 -1.418; H 1.195 4.838 0.610; H 1.896 3.698 1.772; H 0.221 3.470 1.209; H -2.289 2.812 -1.135; H -1.825 3.251 0.517; H -3.463 2.661 0.185; H -1.685 2.471 2.521; H -0.831 1.169 3.375; H -2.603 1.196 3.343; H 3.629 -1.760 1.685; H 2.291 -2.798 1.162; H 2.100 -1.757 2.583; H 2.195 0.298 3.223; H 3.132 1.671 2.605; H 1.385 1.836 2.857"}}}, "run_times": ["r²SCAN single point on a molecule, to choose its spin, in VASP, 3 runs (79 atoms): 112 to 195 s each on 32 vCPUs (AMD EPYC, Intel Xeon).", "rev-vdW-DF2 relaxation of a crystal and its cell in VASP, 2 runs (316 atoms): 7,983 to 11,554 s each on 32 vCPUs (AMD EPYC, Intel Xeon).", "single points on a crystal, up to r²SCAN+rVV10, in VASP (316 atoms): 10,150 s on 32 vCPUs (AMD EPYC).", "rev-vdW-DF2 single point on a molecule in its crystal's shape, in VASP (79 atoms): 362 s on 32 vCPUs (Intel Xeon).", "a search of a molecule's shapes, with the learned potential OrbMol-v2 (79 atoms): 579 s on 8 vCPUs (AMD EPYC).", "rev-vdW-DF2 relaxation of a molecule in VASP, 2 runs (79 atoms): 1,131 to 2,643 s each on 32 vCPUs (AMD EPYC, Intel Xeon).", "single points on a molecule, up to r²SCAN+rVV10, in VASP (79 atoms): 2,227 s on 32 vCPUs (Intel Xeon).", "single points on a molecule, up to PBE0, in VASP (79 atoms): 1,553 s on 32 vCPUs (AMD EPYC)."]}